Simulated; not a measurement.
{"formula": "MgGeTeO6", "space_group": "P-31c", "property": "vacancy", "of": {"defect": "Ge vacancy", "charge": 0}, "method": {"name": "r²SCAN supercell, relaxed in a fixed cell", "program": "dft", "known_error": "In 25 pure metals the vacancy's energy was 0.3 eV from the measured one on average and up to 1.1 eV off, and five vacancies other than O's in compounds with a gap were 0.2 to 1.1 eV too low; no alloy or metallic compound was checked, and of magnetic compounds only two oxides, whose O vacancies were 0.3 and 0.9 eV too high."}, "notes": ["It is in a supercell of 126 atoms that repeats every 10.4 Å.", "In the compound the chemical potential of Ge is at most its element's, and wherever it is lower, the vacancy costs less by as much.", "Only the neutral defect was calculated, though in a crystal with a gap a charged one may cost less.", "The values leave out spin–orbit coupling.", "The remaining notes are on the crystal's structure and ground state.", "The gap in r²SCAN is typically 20 to 30% too narrow, by our tests."], "caution": "Some of these results are doubtful; see the notes after them.", "values": {"formation_energy_with_its_atom_put_in_its_element_eV": 10.71, "element_as": "Ge (space group Fd-3m)", "change_of_net_moment_muB": 0.0}, "structure": {"cell": {"a": 4.969, "c": 9.096}, "sites": [["Mg", "2b", 0, 0, 0], ["Ge", "2c", "1/3", "2/3", 0.25], ["Te", "2d", "2/3", "1/3", 0.25], ["O", "12i", 0.0045, 0.359, 0.1354]], "relaxed_in": "r²SCAN", "starting_structure": "a calculated one from the Alexandria database"}, "ground_state": {"method": "r²SCAN", "program": "dft", "energy_above_hull_meV_per_atom": 0, "magnetic_order": "none"}, "notes_on_the_results": {"notes": ["Those differ slightly, which adds to the error of any difference between the runs, and can by itself fail a check.", "With no atom moved, it would take 14.05 eV in a run without spin, and perhaps far less with spin.", "Relaxing moves the nearest atoms: 6 O by between 0.93 Å inwards and 0.21 Å outwards. That counts only the distance from the site, and the whole move is up to 1.64 Å. The distances that shorten by 0.4 Å or more, to under 3.6 Å, are 2 O–O from 2.74 to 1.44 Å, 1 O–Te from 3.51 to 2.92 Å, 1 O–Te from 4.41 to 2.93 Å, 1 Mg–O from 4.51 to 3.20 Å, 1 O–O from 3.79 to 2.74 Å, 1 O–O from 4.04 to 3.02 Å and 1 more, which may include new bonds.", "The crystal's gap in r²SCAN is 3.54 eV, and the vacancy leaves 6.0 electrons in it, about 0.5 eV above the valence band, and 2.0 electrons in it, about 0.9 eV above the valence band, and 2.0 empty states in it, about 3.1 eV above the valence band. Further filled levels lie up to about 0.2 eV above the valence band.", "A learned potential (PET-OMat) gave DFT its first guess. It also pushed the atoms around this vacancy to look for other minima, and the lowest that it reached in that way led DFT to the form that counts. Such a search can miss a still lower one. Seven further starting structures for DFT had a new bond or two between the vacancy's anions, or one anion moved into the empty site. Those gave no clearly lower form. Also relaxed: the same site from a starting structure with bonded anions, 0.23 eV higher (its largest move is O's 0.74 Å, its shortest new contact is O–O at 1.31 Å and its highest filled level lies about 0.7 eV above the valence band); the same site from its first guess, 0.86 eV higher (its largest move is O's 0.29 Å); the same site from a starting structure with bonded anions, 1.37 eV higher (its largest move is O's 0.67 Å, its shortest new contact is O–O at 1.48 Å and its highest filled level lies about 0.8 eV above the valence band); the same site from a starting structure with bonded anions, 1.80 eV higher."]}, "run_times": {"this_property": ["The learned potential PET-OMat, relaxations of a supercell with a vacancy (125 atoms, 1 defect position): 2.6 min on 16 vCPUs (AMD EPYC).", "r²SCAN relaxation in a fixed cell, 13 runs (8 k-points): from 70 s (126 atoms, 5 steps) to 5.2 min (125 atoms, spin-polarised, 15 steps) on 16 vCPUs (AMD EPYC), summing to 37 min.", "r²SCAN single point, 20 runs (125 atoms): from 40 s (8 k-points) to 2.9 min (8 k-points, spin-polarised) on 16 vCPUs (AMD EPYC), summing to 32 min.", "r²SCAN single point, 2 runs (18 atoms): 14 s (56 k-points) and 42 s (84 k-points) on 4 vCPUs.", "r²SCAN single point, 3 runs (125 atoms, 8 k-points, spin-polarised): 6.6 to 8.5 min each on 16 vCPUs (AMD EPYC), summing to 22 min.", "Together these used 25 vCPU-hours.", "Its runs, timed or not, include those on the perfect crystal, but not any shared ones behind its element's energy."]}}